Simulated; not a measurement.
{"formula": "CsAg2CuS2", "space_group": "C2/m", "property": "spin–orbit splittings at the band edges", "method": {"name": "r²SCAN with spin–orbit coupling", "program": "dft", "known_error": "In our tests on 11 semiconductors with no atom heavier than tellurium, r²SCAN's split-off energies were typically 5% under the measured ones (in Carrier and Wei, arXiv:cond-mat/0403409), while its gaps are usually too narrow, and its spin splittings have had only one test against measurement (Sakano et al., arXiv:1205.3005)."}, "notes": ["The bands, and so the gap, were made self-consistent with spin–orbit coupling, with no atom moved.", "The crystal has an inversion, which with time reversal keeps every level twofold, so no band's spins are split.", "Coordinates of k are in the reciprocal axes of the conventional cell.", "The remaining notes are on the crystal's structure and ground state.", "r²SCAN+rVV10 puts Cu's and Ag's filled d levels too high, so such a compound's gap is typically 0.6 to 1.1 eV too narrow, and can close."], "values": {"r²SCAN_gap_without_the_coupling_eV": 1.95, "r²SCAN_gap_with_the_coupling_eV": 1.94, "valence_top_at": "zone-boundary point k = (0, 0, 0.5)", "conduction_bottom_at": "zone-boundary point k = (1, 0, 0)", "valence_spin_splitting_meV": 0, "valence_spin_splitting_coefficient_α_eV_Å": 0, "conduction_spin_splitting_meV": 0, "conduction_spin_splitting_coefficient_α_eV_Å": 0}, "structure": {"cell": {"a": 9.531, "b": 5.839, "c": 6.102, "beta": 91.91}, "sites": [["Cs", "2a", 0, 0, 0], ["Ag", "4f", 0.25, 0.25, 0.5], ["Cu", "2d", 0, 0.5, 0.5], ["S", "4i", 0.3477, 0, 0.234]], "relaxed_in": "r²SCAN+rVV10", "starting_structure": "a calculated one from the Open Quantum Materials Database"}, "ground_state": {"method": "r²SCAN+rVV10", "program": "dft", "energy_above_hull_meV_per_atom": 30, "magnetic_order": "none"}, "notes_on_the_results": {"notes": ["Without the coupling, neither edge is a threefold level that lies clear of the other bands, so no split-off energy is given."]}, "run_times": {"this_property": ["r²SCAN single point, 2 runs (6 atoms): 6 s (60 k-points) and 23 s (245 k-points) on 4 vCPUs.", "r²SCAN single point with band energies, 3 runs (6 atoms, 60 k-points): from 6 s (bands at 30 k-points) to 11 s (bands at 10 k-points) on 4 vCPUs (Intel Xeon), summing to 27 s.", "r²SCAN+SOC single point with band energies (6 atoms, 60 k-points, with a search for the band edges over many further k-points): 11 s on 16 vCPUs (Intel Xeon).", "Together these used 6.7 vCPU-minutes."]}}